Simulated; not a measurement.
{"material": "amorphous As₄₉Te₅₁", "family": "selector and phase-change alloys", "design": {"base": "Te", "second": "As", "second_percent": 49, "third": null, "third_percent": 0, "fourth": null, "fourth_percent": 0}, "nominal_atomic_percent": {"As": 49.0, "Te": 51.0}, "method": "One cell of this glass, which learned potentials quenched from the melt and DFT then relaxed. One cell's values scatter about the glass's. The melts were cooled under a load, which was chosen to bring six trial glasses near their measured densities. So fast a quench leaves more disorder than a real glass has, and the composition may really crystallise or unmix. VASP then calculated the cells in r²SCAN+rVV10 at one k-point, without spin. A cell counts as relaxed if no force is over 0.15 eV/Å. A learned potential proposes how the ions follow a strain or a field, and directions in which it slides are pinned. That can leave one cell's modulus a fifth too high. The moduli are Voigt's averages, an upper bound. Neighbours are counted within 0.4 Å of the sum of their covalent radii but not across four-membered rings, and their means are over the atoms. The mean bond length averages each kind of bond's median. The formation energy is from the elements' crystals and molecules, whose runs had their own cutoff and k-meshes, with no correction. The electrons' responses are plain r²SCAN's. The spectrum is of independent electrons on a finer mesh, with the empty bands raised by HSE06's shift. Tauc's line is fitted where α is 100,000 to 400,000 per cm. The index is at 1550 nm, from that spectrum alone. The index leaves out the defects' absorption, below the Tauc gap or under 0.25 eV in r²SCAN. A nearly gapless cell's index can be a fifth from the others'.", "check_against_measurements": {"summary": "Against measurements on chalcogenide films and glasses, this method's mean error, and its root-mean-square error in a change, were: density 3% low and 4% (32 cases, and 1 with no value); Young's modulus 14% low and 20% (32 cases); index 7% high and 11% (18 cases); dielectric constant κ 4% high and 24% (8 cases, and 2 with no value); Tauc gap 22% low and 29% (27 cases). Over amorphous materials of all sorts, they were 1% high and 2% for 50 bond lengths, and 1% high and 13% for 53 coordination numbers. Between like materials the Tauc gap did no better than predicting no change. There were too few cases to judge dielectric constant κ. No formation energy or thermal conductivity was compared.", "properties": {"density": {"bar": "met", "least_change_taken_as_resolved": "10%"}, "Young's modulus": {"bar": "missed, with an error in a change of 20%, against a bar of 13% and 44% for predicting no change", "least_change_taken_as_resolved": "22%"}, "refractive index": {"bar": "missed, with an error in a change of 11%, against a bar of 3.5% and 22% for predicting no change", "least_change_taken_as_resolved": "13%"}, "mean bond length": {"bar": "missed, with an error in a change of 2.7% among films, against a bar of 2% and 22% for predicting no change", "least_change_taken_as_resolved": "4%"}, "mean coordination number": {"bar": "missed, with an error in a change of 13% (15% among films), against a bar of 10% and 69% for predicting no change", "least_change_taken_as_resolved": "17%"}}, "failed": {"Tauc gap, between like materials": "an error in a change of 29%, against a bar of 9% and 24% for predicting no change"}}, "atoms_in_the_cell": {"As": 48, "Te": 50}, "density_g_per_cm3": 5.45, "youngs_modulus_gpa": 26.769, "mean_coordination": 2.592, "mean_bond_length_angstrom": 2.654, "formation_energy_ev_per_atom": 0.12, "refractive_index": 5.059, "tauc_gap_ev": 0.464, "bulk_modulus_gpa": 19.349, "shear_modulus_gpa": 10.544, "hse06_gap_between_levels_at_gamma_ev": 0.727, "failures": ["It gave no response to a field. The electrons didn't reach self-consistency."], "structure_from_the_learned_potential": {"cubic_cell_side_angstrom": 14.431, "positions_angstrom": {"As": [[10.902, 5.833, 11.85], [4.544, 4.493, 2.663], [2.259, 7.116, 4.019], [13.259, 10.575, 5.671], [3.186, 11.4, 12.147], [8.264, 4.797, 0.123], [9.927, 13.82, 14.204], [6.638, 0.132, 13.814], [5.122, 11.476, 8.441], [1.089, 9.729, 0.246], [13.906, 5.595, 0.997], [2.678, 9.055, 12.769], [2.344, 9.494, 4.652], [4.614, 9.138, 5.701], [11.611, 3.978, 10.342], [6.512, 0.448, 8.078], [9.543, 1.603, 9.329], [12.13, 10.912, 13.025], [10.941, 9.903, 6.226], [3.549, 2.385, 9.521], [7.52, 3.023, 1.681], [4.063, 9.232, 8.075], [6.089, 8.158, 9.007], [6.008, 5.579, 13.945], [8.594, 12.874, 10.838], [4.47, 13.691, 0.226], [5.381, 6.66, 1.667], [5.711, 0.282, 11.544], [8.72, 13.816, 8.525], [13.516, 8.849, 13.456], [11.477, 1.845, 3.264], [7.655, 6.534, 2.704], [13.176, 5.578, 9.24], [10.126, 7.518, 8.722], [12.038, 7.501, 10.378], [0.538, 6.392, 5.591], [11.006, 1.979, 7.351], [6.831, 4.381, 3.659], [7.609, 2.7, 8.202], [14.298, 13.714, 8.468], [1.553, 3.703, 10.285], [11.169, 14.085, 6.281], [7.681, 8.258, 4.547], [1.883, 11.33, 10.049], [4.058, 3.927, 7.631], [7.912, 12.456, 13.626], [4.551, 0.889, 2.106], [5.13, 2.928, 0.837]], "Te": [[8.741, 5.886, 10.309], [9.935, 9.507, 12.867], [2.693, 5.832, 8.885], [7.572, 10.91, 7.643], [13.179, 2.446, 11.789], [13.68, 14.359, 5.465], [9.032, 10.317, 10.2], [9.966, 11.838, 4.64], [8.722, 14.193, 2.684], [2.853, 0.179, 8.363], [0.142, 8.677, 6.96], [4.578, 6.497, 5.456], [2.598, 0.907, 5.422], [10.442, 4.12, 2.693], [13.052, 5.642, 3.916], [2.393, 4.097, 12.735], [0.025, 12.908, 10.999], [6.304, 2.88, 11.248], [5.96, 12.135, 5.165], [7.217, 12.061, 1.76], [1.998, 3.582, 6.032], [11.405, 11.974, 0.922], [11.794, 12.588, 8.321], [0.948, 8.959, 10.719], [3.443, 12.576, 3.961], [9.037, 9.796, 2.673], [0.438, 6.123, 12.77], [6.955, 6.452, 7.187], [6.857, 7.783, 12.716], [5.548, 9.563, 14.402], [13.639, 1.77, 8.76], [7.018, 0.362, 5.474], [5.549, 11.002, 11.048], [4.759, 6.641, 10.758], [10.31, 7.823, 4.654], [13.422, 2.764, 4.818], [8.87, 2.86, 5.786], [12.176, 7.565, 0.92], [13.746, 10.156, 3.107], [3.325, 0.553, 12.633], [8.736, 2.973, 12.666], [0.901, 12.412, 14.352], [2.012, 1.44, 2.453], [11.427, 5.743, 7.236], [12.751, 1.216, 0.977], [10.885, 13.78, 11.643], [0.38, 12.861, 2.644], [11.882, 3.518, 14.172], [3.636, 10.253, 2.443], [1.857, 6.849, 1.427]]}}, "structure_relaxed_by_dft": {"cubic_cell_side_angstrom": 14.486, "positions_angstrom": {"As": [[11.127, 5.795, 11.815], [4.841, 4.305, 2.953], [2.457, 7.035, 4.121], [13.397, 10.498, 5.76], [3.151, 11.669, 12.198], [8.329, 4.799, 0.004], [9.789, 13.687, 0.01], [6.673, 14.476, 13.785], [4.826, 11.477, 8.47], [1.135, 9.974, 0.27], [14.034, 5.757, 0.91], [2.634, 9.313, 12.811], [2.476, 9.41, 4.807], [4.737, 9.05, 5.874], [11.708, 3.955, 10.237], [6.453, 0.685, 8.142], [9.628, 1.581, 9.453], [12.193, 11.071, 13.143], [11.009, 9.835, 6.219], [3.482, 2.444, 9.649], [7.87, 2.919, 1.544], [3.955, 9.132, 8.198], [6.005, 8.232, 9.259], [5.956, 5.425, 14.011], [8.53, 13.054, 10.965], [4.513, 13.73, 0.251], [5.435, 6.464, 1.754], [5.699, 0.186, 11.53], [8.606, 13.955, 8.638], [13.613, 9.043, 13.539], [11.309, 1.994, 3.018], [7.866, 6.603, 2.506], [13.213, 5.525, 8.958], [10.141, 7.583, 8.85], [12.241, 7.44, 10.274], [0.697, 6.277, 5.697], [10.972, 1.902, 7.392], [7.296, 4.381, 3.466], [7.533, 2.83, 8.783], [13.985, 13.604, 8.295], [1.478, 3.82, 10.35], [10.801, 14.093, 6.291], [7.796, 8.256, 4.377], [1.857, 11.547, 10.072], [3.919, 3.956, 7.658], [7.885, 12.295, 13.628], [4.757, 0.689, 2.274], [5.375, 2.775, 1.076]], "Te": [[8.838, 5.881, 10.449], [10.114, 9.488, 12.701], [2.665, 5.932, 8.936], [7.291, 10.969, 7.676], [13.279, 2.375, 11.646], [12.934, 14.076, 4.693], [9.144, 10.514, 10.277], [9.977, 11.677, 4.588], [8.279, 13.972, 2.706], [2.457, 0.347, 8.509], [0.119, 8.506, 7.061], [4.822, 6.413, 5.608], [2.651, 0.88, 5.682], [10.738, 4.451, 2.301], [13.258, 5.591, 3.986], [2.279, 4.269, 12.774], [14.362, 13.075, 10.85], [6.465, 2.824, 11.241], [6.804, 12.427, 5.13], [6.994, 11.68, 1.565], [1.793, 3.507, 6.143], [11.428, 11.885, 1.053], [11.567, 12.589, 8.326], [0.938, 9.152, 10.683], [4.025, 12.515, 4.651], [9.196, 9.654, 2.551], [0.348, 6.335, 12.79], [7.005, 6.516, 7.546], [6.804, 7.711, 12.871], [5.333, 9.468, 14.446], [13.425, 1.716, 8.263], [7.377, 1.003, 5.635], [5.481, 11.184, 11.029], [4.656, 6.666, 10.93], [10.446, 7.727, 4.573], [13.342, 2.508, 4.597], [8.683, 3.577, 5.558], [12.319, 7.743, 0.955], [13.988, 10.267, 3.266], [3.449, 0.801, 12.821], [9.053, 2.983, 12.671], [0.728, 12.601, 14.458], [2.21, 1.338, 2.389], [11.225, 5.82, 7.176], [12.621, 1.176, 0.822], [10.756, 14.016, 11.959], [0.915, 13.089, 2.731], [12.006, 3.547, 13.994], [3.872, 10.408, 2.798], [1.911, 6.889, 1.509]]}}, "run_times": ["melt and quench on a learned NEP in LAMMPS, and an anneal on PET-MAD-S 1.6, 6 runs (98 to 102 atoms): 753 to 1,210 s each on 4 vCPUs (AMD EPYC, Intel Xeon).", "r²SCAN+rVV10 relaxation in VASP, 6 runs (98 to 102 atoms): 652 to 1,236 s each on 16 vCPUs (AMD EPYC, Intel Xeon).", "a step, with no result, 4 runs: 66 to 7,119 s each on 16 vCPUs (AMD EPYC).", "r²SCAN+rVV10 elastic constants in VASP, 6 runs (98 to 102 atoms): 746 to 1,625 s each on 16 vCPUs (AMD EPYC, Intel Xeon).", "HSE06 levels in VASP, 4 runs (98 to 102 atoms): 156 to 276 s each on 16 vCPUs (AMD EPYC).", "r²SCAN optical spectrum in VASP, 4 runs (98 to 102 atoms): 393 to 865 s each on 16 vCPUs (AMD EPYC, Intel Xeon)."]}